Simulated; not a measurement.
{"formula": "MgHfAu2", "space_group": "P4/mmm", "property": "Mössbauer parameters", "of": {"nucleus": "197Au"}, "method": {"name": "r²SCAN", "program": "dft", "known_error": "Those of linear gold(I) were 11 to 38% too small, and those of square-planar gold(III) up to 1.9 mm/s off, most of all where the measured one is near zero. These runs use the DFT code's usual PAW data, as the ground state did."}, "notes": ["The hyperfine field rests on the calculated magnetic order, leaves out its orbital and dipolar parts, which can be as large, and isn't given as a value. It has hardly been tested at this nucleus, and may be several times off.", "Spin–orbit coupling is left out, which can move the gradients at and beside Hf and Au. In our tests it moved some heavy elements' by next to nothing, and Bi's in Bi₂Se₃ by over half.", "The gradients are those of the magnetic state, whose order, uneven filling of the orbitals or slight distortion can give a site a gradient or an asymmetry that the structure's symmetry forbids.", "The line was fitted to shifts from −1.47 to +2.45 mm/s, so one outside that range may be further off.", "The remaining notes are on the crystal's structure and ground state.", "r²SCAN can give a metal moments that are too large, or that the real one lacks, and can choose the wrong order."], "caution": "The crystal's structure or ground state is in some doubt; see the notes after the results.", "values": {"sites": {"Au": {"isomer_shift_mm_per_s": null, "quadrupole_splitting_mm_per_s": -0.4, "Vzz_1e21_V_per_m2": -3.74, "asymmetry": 0, "Vzz_axis": "along c", "contact_hyperfine_field_T": null}}}, "structure": {"cell": {"a": 3.206, "c": 7.169}, "sites": [["Mg", "1a", 0, 0, 0], ["Hf", "1b", 0, 0, 0.5], ["Au", "2h", 0.5, 0.5, 0.2423]], "relaxed_in": "r²SCAN", "starting_structure": "a calculated one from the Alexandria database"}, "ground_state": {"method": "r²SCAN", "program": "dft", "energy_above_hull_meV_per_atom": 52, "magnetic_order": "ferromagnetic", "kind_of_order_is_decided_in_this_method": false}, "notes_on_the_results": {"notes": ["The parameters are for atoms at rest. Velocities are for the γ ray of 77.3 keV. The splitting has the sign of eQVzz, for the ground level's tabulated quadrupole moment Q of +547 mb (Stone, IAEA, INDC(NDS)-0833, 2021).", "At Au the isomer shift comes out as +4.74 mm/s.", "At Au the calculation gives a contact hyperfine field of −19.1 T, counted as positive along the crystal's net spin moment.", "By Löwdin's projections in the DFT code, Au's d orbitals hold 9.66 electrons, and dxy + dx²−y² − (dxz + dyz)/2 − dz² is +0.02, with z along the axis of Vzz. These counts move charge from anions to cations, so they compare only between sites with like neighbours, and to about 0.03 electron. A positive imbalance makes Vzz more positive, but uneven p orbitals, which aren't counted, often outweigh it.", "The isomer shift is against a source in Pt, from the density at the nucleus by a straight line that is fitted to the measured shifts of 12 sites. It misses those by nearly a fifth of their range, so the shift isn't given as a value.", "The remaining notes are on the crystal's structure and ground state.", "Another structure of this formula, one from the Materials Project in space group Fm-3m, lies 50 meV per atom below the crystal.", "The magnetic order is undecided, since the lowest states are too close to rank with confidence."]}, "run_times": {"this_property": ["r²SCAN single point with electric field gradients (4 atoms, 13,750 k-points, spin-polarised): 2.2 min on 16 vCPUs (Intel Xeon).", "r²SCAN single point with electric field gradients on a coarser k-mesh as a check (4 atoms, 5,184 k-points, spin-polarised): 79 s on 4 vCPUs (Intel Xeon).", "r²SCAN single point (4 atoms, 3,600 k-points, spin-polarised): 2.1 min on 4 vCPUs (AMD EPYC).", "Together these used 49 vCPU-minutes."]}}